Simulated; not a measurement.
{"reaction": "Si(OtBu)4 + HF → SiF(OtBu)3 + tBuOH", "what": "Exchange of OtBu in tetrakis(tert-butoxy)silane with HF, in the gas", "ligands": {"OtBu": "tert-butoxo"}, "about": "Each species is calculated as one uncharged molecule in vacuum, in its lowest form found, whatever its form in a real solid, liquid or vapour. Molecules are chosen to fill series, and some have never been made.", "series": ["Exchange of OtBu in M(OtBu)4 with HF, in the gas", "Exchange of X in SiX4 with HF, in the gas", "Exchange of OtBu in Si(OtBu)4 with a co-reactant, in the gas"], "method": {"program": "The DFT code, in Gaussian basis sets, with all electrons and scalar relativity (X2C).", "structures": "Shapes, conformers and spins were searched with the learned potential OrbMol-v2. The lowest few of each spin were then relaxed in PBE0-D3(BJ), which also gave the harmonic vibrations. That used x2c-TZVPPall on C and H, and the energies' basis on other atoms.", "energies": "Single points on those structures, each with a search for lower electronic states, in x2c-TZVPPall (quadruple zeta from K on) with added diffuse functions, and with no counterpoise correction. Open shells are unrestricted, and so is a singlet where that lowers it. Each species has the spin that is lowest in ωB97M-V, which is the main method. ωB97M(2) is a double hybrid.", "thermal_terms": "An ideal gas at 1 bar, of rigid rotors with PBE0-D3(BJ)'s unscaled harmonic vibrations. The entropy of modes under about 100 cm⁻¹ is damped by Grimme's formula. Only one conformer counts, so entropies and free energies of floppy molecules are rough. All the methods share these terms, and the spin–orbit shift.", "charges_and_bond_orders": "Intrinsic charges and spin populations come from the DFT code's own form of intrinsic atomic orbitals, and bond orders are Wiberg–Mayer indices in similar orbitals.", "spin_orbit_coupling": "Only degenerate radicals' first-order lowering is counted, from their PBE0 orbitals, or for a free atom from the DFT code's built-in PBE atom."}, "check_against_measurements": "This reaction counts as unchecked, as the check had too few cases like it. On 30 measured exchange enthalpies (nearly all the mean, per ligand, of replacing all of a centre's halides, methyls or hydrides with HF or water), ωB97M-V is off by a mean of 5 kJ/mol (11%), and passes the marks that were set beforehand.", "check_of_the_search": "Of 139 random reactions that were searched again, with 2.5 times the effort and other random starts, 0 of 263 species and 2 of 32 saddles came out over 4 kJ/mol lower. The largest fall in a barrier was 41 kJ/mol (13%). The reaction enthalpies moved by a mean of 0.1 kJ/mol (0.04%). That leaves out 1 whose repeat hadn't ended.", "products_less_reactants": {"enthalpy_at_298_K_kJ_per_mol": {"ωB97M-V": -30.1, "PBE0-D3(BJ)": -32.1, "r²SCAN-D4": -38.6, "ωB97M(2)": -32.3}, "agreement": "The 4 values agree on its sign. They span 8 kJ/mol, or 28% of ωB97M-V's.", "its_parts_kJ_per_mol": {"ωB97M-V electronic energy": -32.6, "spin–orbit shift": 0.0, "PBE0-D3(BJ) zero-point energy": 6.4, "heating to 298 K": -3.9}, "PBE0-D3(BJ)_entropy_at_298_K_J_per_mol_K": 65, "ωB97M-V_Gibbs_energy_at_1_bar_kJ_per_mol": {"298 K": -49, "500 K": -64, "700 K": -79}, "D3(BJ)_dispersion's_part_of_PBE0's_value_kJ_per_mol": 24.3}, "barrier": {"path": "One step, in the reactant's spin, in which one molecule of the co-reactant binds to the centre, and passes a hydrogen to the leaving ligand's donor atom. No other mechanism was searched, and one may be faster. Any complex of the two reactants isn't calculated here. Where a Lewis acid meets a base such as NH3 or H2O, the barrier from their complex can be higher by 100 kJ/mol or more.", "search": "It's the lowest found in 48 tries with the learned potential OrbMol-v2, refined in PBE0-D3(BJ). Only the potential's own saddle, which lies close by, was followed downhill to both sides.", "check_against_measurements": "This kind of step is unchecked, as the check had no such case. A check on 9 measured activation energies (of β-hydride elimination from alkyls of B, Al and Ga, and of the decay of SiH4, Si2H6 and GeH4) missed its marks, as only 5 gave a saddle in PBE0. With ωB97M-V added for such saddles, 9 of the same cases give one, and ωB97M-V is off by a mean of 10 kJ/mol (6.3%), and most on Si2H6, whose saddle lies under its products. Its changes between like molecules are 83% off, and too few are clear for a verdict.", "from_the_separate_reactants_to_the_saddle_without_tunnelling": {"enthalpy_at_298_K_kJ_per_mol": {"ωB97M-V": 74.2, "PBE0-D3(BJ)": 76.4, "r²SCAN-D4": 66.5, "ωB97M(2)": 80.5}, "agreement": "The 4 values agree on its sign. They span 14 kJ/mol, or 19% of ωB97M-V's.", "its_parts_kJ_per_mol": {"ωB97M-V electronic energy": 74.2, "spin–orbit shift": 0.0, "PBE0-D3(BJ) zero-point energy": 6.2, "heating to 298 K": -6.3}, "PBE0-D3(BJ)_entropy_at_298_K_J_per_mol_K": -148, "ωB97M-V_Gibbs_energy_at_1_bar_kJ_per_mol": {"298 K": 118, "500 K": 148, "700 K": 178}, "D3(BJ)_dispersion's_part_of_PBE0's_value_kJ_per_mol": -7.0}, "saddle_in_PBE0-D3(BJ)": {"imaginary_wavenumber_cm⁻¹": 344, "breaking": [{"bond": "F–H", "length_Å": 1.313, "order": 0.24}, {"bond": "Si–O", "length_Å": 1.78, "order": 0.52}], "forming": [{"bond": "O–H", "length_Å": 1.06, "order": 0.56}, {"bond": "Si–F", "length_Å": 2.082, "order": 0.24}], "moving_hydrogen's_intrinsic_charge_e": 0.42, "centre's_intrinsic_charge_e": 1.76, "atoms_Å": "Si 0.000 0.000 0.000; C 3.234 2.321 0.964; C 1.779 2.037 1.280; C 0.873 3.119 0.727; C 1.571 1.816 2.763; O 1.488 0.767 0.606; H 3.872 1.510 1.319; H 3.544 3.243 1.456; H 3.384 2.443 -0.111; H 1.104 4.068 1.212; H 1.021 3.235 -0.347; H -0.172 2.875 0.911; H 1.806 2.734 3.304; H 0.539 1.535 2.960; H 2.227 1.023 3.124; C 0.021 1.768 -3.138; C -1.012 0.827 -2.539; C -0.897 -0.566 -3.134; C -2.412 1.379 -2.771; O -0.857 0.795 -1.121; H 1.026 1.387 -2.963; H -0.071 2.759 -2.688; H -0.137 1.867 -4.214; H -1.606 -1.242 -2.653; H -1.124 -0.534 -4.202; H 0.107 -0.960 -3.001; H -3.160 0.718 -2.329; H -2.617 1.469 -3.839; H -2.510 2.365 -2.314; C 2.081 -2.462 0.795; C 0.782 -2.759 0.063; C 1.057 -3.223 -1.358; C -0.010 -3.817 0.819; O -0.056 -1.611 0.041; H 2.680 -1.741 0.239; H 2.665 -3.378 0.906; H 1.875 -2.063 1.790; H 1.617 -2.463 -1.901; H 1.636 -4.149 -1.346; H 0.118 -3.411 -1.880; H -0.962 -4.001 0.317; H -0.216 -3.480 1.836; H 0.545 -4.755 0.867; C -2.285 0.129 3.180; C -2.212 0.363 1.678; C -2.908 -0.778 0.948; C -2.864 1.692 1.320; O -0.827 0.439 1.362; H -1.795 -0.812 3.437; H -1.782 0.937 3.714; H -3.322 0.086 3.518; H -2.439 -1.732 1.186; H -2.863 -0.634 -0.132; H -3.958 -0.819 1.244; H -2.762 1.884 0.252; H -2.386 2.506 1.869; H -3.925 1.685 1.577; F 1.570 -0.158 -1.359; H 1.955 0.543 -0.318"}}, "rates": {"method": "Transition-state theory for this one path, with no tunnelling or recrossing, for a free precursor molecule in 100 Pa of the co-reactant. It's capped where the step or its reverse would outrun the collisions of hard spheres 5 Å across. Where the two bind by over about 90 kJ/mol, most of the precursor can be held as their complex, and reacts more slowly than this. It's the forward rate alone, in the high-pressure limit, so a small molecule at a reactor's pressure can be far slower, and a surface far faster. The rates aren't checked against measurements, and an error of 10 kJ/mol changes one 8-fold at 300 °C. The methods share their entropies, whose error can be tenfold too, and isn't in the spread.", "200 °C": {"log10_of_the_rate_per_s": {"ωB97M-V": -5.9, "PBE0-D3(BJ)": -6.2, "r²SCAN-D4": -5.1, "ωB97M(2)": -6.6}, "spread_across_methods_in_powers_of_ten": 1.5, "in_ωB97M-V": {"set_by": "the saddle", "ΔH_kJ_per_mol": 73, "log10_of_the_prefactor_of_exp(−ΔH/RT)_per_s": 2.1}}, "300 °C": {"log10_of_the_rate_per_s": {"ωB97M-V": -4.4, "PBE0-D3(BJ)": -4.6, "r²SCAN-D4": -3.7, "ωB97M(2)": -5.0}, "spread_across_methods_in_powers_of_ten": 1.3, "in_ωB97M-V": {"set_by": "the saddle", "ΔH_kJ_per_mol": 73, "log10_of_the_prefactor_of_exp(−ΔH/RT)_per_s": 2.2}}, "400 °C": {"log10_of_the_rate_per_s": {"ωB97M-V": -3.4, "PBE0-D3(BJ)": -3.5, "r²SCAN-D4": -2.8, "ωB97M(2)": -3.9}, "spread_across_methods_in_powers_of_ten": 1.1, "in_ωB97M-V": {"set_by": "the saddle", "ΔH_kJ_per_mol": 72, "log10_of_the_prefactor_of_exp(−ΔH/RT)_per_s": 2.2}}}, "species": [{"species": "Si(OtBu)4", "name": "tetrakis(tert-butoxy)silane", "formula": "C16H36O4Si", "spin": "singlet", "starts_relaxed": {"by the learned potential": 48, "by DFT, until clearly higher": 2}, "in_PBE0-D3(BJ)": {"bonds_to_the_centre": [{"ligand": "OtBu", "count": 4, "distances_Å": {"Si–O": 1.625}, "bond_order": 0.78, "relaxed_force_constant_N_per_m": 480, "ligand's_intrinsic_charge_e": -0.44}], "angles_degrees": {"O–Si–O": [107, 114]}, "centre's_charge_e": {"intrinsic": 1.76, "Bader": 3.28}, "dipole_moment_D": 0.0, "highest_filled_level_eV": -7.63, "orbital_gap_eV": 7.39, "zero_point_energy_kJ_per_mol": 1333.4, "entropy_at_298_K_J_per_mol_K": 717, "strongest_harmonic_infrared_bands_[cm⁻¹,km/mol]": [[1079, 391], [1093, 801], [1223, 494], [1392, 151], [3138, 296]], "atoms_Å": "Si 0.000 0.000 0.000; C 2.103 1.536 2.306; C 2.009 1.748 0.802; C 3.388 1.969 0.206; C 1.099 2.925 0.482; O 1.516 0.547 0.204; H 1.117 1.329 2.720; H 2.514 2.422 2.794; H 2.757 0.689 2.524; H 3.857 2.858 0.633; H 4.027 1.108 0.408; H 3.317 2.098 -0.875; H 1.508 3.842 0.911; H 1.009 3.059 -0.596; H 0.101 2.769 0.894; C -1.344 2.018 -3.086; C -0.745 0.716 -2.582; C 0.705 0.594 -3.024; C -1.558 -0.472 -3.074; O -0.840 0.772 -1.157; H -0.771 2.868 -2.711; H -2.373 2.118 -2.738; H -1.341 2.049 -4.177; H 1.149 -0.331 -2.655; H 0.766 0.593 -4.114; H 1.294 1.432 -2.647; H -1.153 -1.400 -2.669; H -1.541 -0.524 -4.164; H -2.596 -0.376 -2.751; C 1.040 -2.539 1.571; C 0.914 -2.626 0.057; C 2.284 -2.554 -0.600; C 0.196 -3.905 -0.341; O 0.111 -1.558 -0.448; H 1.541 -1.617 1.868; H 1.622 -3.382 1.948; H 0.055 -2.562 2.041; H 2.773 -1.613 -0.351; H 2.914 -3.380 -0.266; H 2.182 -2.616 -1.685; H 0.077 -3.947 -1.424; H -0.795 -3.941 0.115; H 0.760 -4.782 -0.018; C -2.844 -0.981 0.971; C -2.177 0.162 1.723; C -2.829 1.490 1.369; C -2.241 -0.083 3.220; O -0.787 0.238 1.402; H -2.791 -0.822 -0.107; H -2.358 -1.929 1.203; H -3.896 -1.053 1.255; H -2.737 1.683 0.300; H -2.343 2.302 1.912; H -3.888 1.482 1.637; H -1.731 0.721 3.754; H -1.752 -1.025 3.472; H -3.277 -0.126 3.562"}}, {"species": "HF", "name": "hydrogen fluoride", "formula": "HF", "smiles": "F", "spin": "singlet"}, {"species": "SiF(OtBu)3", "name": "tris(tert-butoxy)fluorosilane", "formula": "C12H27FO3Si", "spin": "singlet", "starts_relaxed": {"by the learned potential": 48, "by DFT, until clearly higher": 2}, "in_PBE0-D3(BJ)": {"bonds_to_the_centre": [{"ligand": "F", "count": 1, "distances_Å": {"Si–F": 1.594}, "bond_order": 0.64, "relaxed_force_constant_N_per_m": 514, "ligand's_intrinsic_charge_e": -0.56}, {"ligand": "OtBu", "count": 3, "distances_Å": {"Si–O": 1.62}, "bond_order": 0.79, "relaxed_force_constant_N_per_m": 493, "ligand's_intrinsic_charge_e": -0.44}], "angles_degrees": {"F–Si–O": [104, 108, 111], "O–Si–O": [109, 110, 115]}, "centre's_charge_e": {"intrinsic": 1.85, "Bader": 3.29}, "dipole_moment_D": 2.02, "highest_filled_level_eV": -7.89, "orbital_gap_eV": 7.63, "zero_point_energy_kJ_per_mol": 1008.4, "entropy_at_298_K_J_per_mol_K": 632, "strongest_harmonic_infrared_bands_[cm⁻¹,km/mol]": [[1100, 431], [1110, 503], [1220, 331], [3053, 133], [3139, 258]], "atoms_Å": "Si 0.000 0.000 0.000; F 1.301 0.774 0.499; C -0.592 -3.100 2.323; C 0.152 -1.792 2.119; C -0.394 -0.718 3.047; C 1.645 -1.983 2.337; O -0.061 -1.435 0.748; H -0.458 -3.465 3.343; H -1.659 -2.962 2.141; H -0.220 -3.857 1.631; H -1.459 -0.561 2.871; H -0.257 -1.019 4.087; H 0.122 0.232 2.899; H 2.182 -1.052 2.155; H 2.030 -2.746 1.658; H 1.844 -2.304 3.361; C 2.187 -1.370 -1.826; C 0.784 -1.191 -2.384; C 0.838 -0.599 -3.781; C 0.028 -2.510 -2.386; O 0.049 -0.248 -1.593; H 2.155 -1.800 -0.823; H 2.763 -2.042 -2.464; H 2.705 -0.411 -1.777; H 1.361 -1.271 -4.463; H 1.359 0.359 -3.766; H -0.172 -0.435 -4.159; H -0.979 -2.365 -2.781; H 0.540 -3.243 -3.012; H -0.049 -2.906 -1.373; C -2.642 1.723 -1.427; C -2.572 1.017 -0.082; C -3.334 1.797 0.975; C -3.111 -0.401 -0.189; O -1.208 1.007 0.352; H -2.062 1.178 -2.172; H -3.676 1.795 -1.769; H -2.233 2.731 -1.341; H -3.264 1.295 1.942; H -4.388 1.884 0.704; H -2.915 2.798 1.077; H -3.033 -0.918 0.768; H -2.559 -0.974 -0.937; H -4.162 -0.382 -0.485"}}, {"species": "tBuOH", "name": "tert-butanol", "formula": "C4H10O", "smiles": "CC(C)(C)O", "spin": "singlet"}], "run_times": ["search over shapes, conformers and spins, with the learned potential OrbMol-v2, 4 runs (2 to 57 atoms): 10 to 482 s each on 4 vCPUs (AMD EPYC).", "PBE0-D3(BJ) relaxations and vibrations, in the DFT code (57 atoms): 417 s on 32 vCPUs (AMD EPYC).", "single points in four functionals, with PBE0's charges and bond orders, in the DFT code, 2 runs (57 to 59 atoms): 286 to 385 s each on 32 vCPUs (AMD EPYC).", "PBE0-D3(BJ) relaxations and vibrations, in the DFT code, 2 runs (2 to 15 atoms): 4 to 30 s each on 4 vCPUs (AMD EPYC).", "single points in four functionals, with PBE0's charges and bond orders, in the DFT code, 2 runs (2 to 15 atoms): 9 to 38 s each on 4 vCPUs (AMD EPYC).", "PBE0-D3(BJ) relaxations and vibrations, in the DFT code (44 atoms): 444 s on 16 vCPUs (AMD EPYC).", "single points in four functionals, with PBE0's charges and bond orders, in the DFT code (44 atoms): 318 s on 16 vCPUs (AMD EPYC).", "search for the saddle point, with the learned potential OrbMol-v2 (59 atoms): 5,099 s on 4 vCPUs (AMD EPYC).", "PBE0-D3(BJ) saddle search and vibrations, in the DFT code (59 atoms): 538 s on 32 vCPUs (AMD EPYC)."]}